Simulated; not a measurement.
{"formula": "Nb2SiTe4", "space_group": "P2/m", "property": "one free layer's structure and bands, and the energy to peel it off the crystal", "method": {"name": "r²SCAN+rVV10", "program": "dft", "known_error": "In our tests its exfoliation energies lay within the wide scatter of measurements for three crystals and 35% under the one measurement for a fourth, and of gapless layers only graphene has been compared, whose work function it put 0.3 eV too low."}, "notes": ["The layer's values leave out spin–orbit coupling.", "The shortest contact between the crystal's layers is Te–Te.", "The layer was relaxed with about 14 Å of vacuum between its images, keeping its symmetry, and wasn't tested for distortions or unstable vibrations. Its cell is converged to about 0.3% by its stress, with any steps made between relaxations in fixed cells.", "The space group and the ground state are the bulk crystal's, as are the sizes of the errors in the later notes, though their warnings about the method hold for the layer too."], "caution": "Some of these results are doubtful; see the notes after them.", "values": {"exfoliation_energy_meV_per_Å2": 20.3, "exfoliation_energy_meV_per_atom": 71, "layer_band_gap_eV": 0.0, "layer_states_at_fermi_level_per_eV_per_atom": 0.18, "layer_band_overlap_eV": 0.65, "layer_work_function_eV": 4.6, "layer_magnetic_order": "none", "layer_thickness_between_outermost_nuclei_Å": 4.14, "layer_strain_when_freed_percent": {"least": -0.2, "greatest": 0.0}, "layer_spacing_in_the_crystal_Å": 7.34, "shortest_contact_between_layers_Å": 3.87}, "structure": {"free_layer": {"layer_group_in_its_standard_setting": "pmmm", "cell": {"a": 3.543, "b": 6.948, "gamma": 90.0}, "columns": ["element", "x", "y", "height_Å"], "atoms": [["Nb", 0.5, 0.2963, 0.0], ["Nb", 0.5, 0.7037, 0.0], ["Si", 0.0, 0.0, 0.0], ["Te", 0.5, 0.0, -2.068], ["Te", 0.0, 0.5, -1.783], ["Te", 0.0, 0.5, 1.783], ["Te", 0.5, 0.0, 2.068]], "relaxed_in": "r²SCAN+rVV10"}, "bulk_crystal": {"cell": {"a": 6.962, "b": 3.544, "c": 7.65, "beta": 106.48}, "sites": [["Nb", "2m", 0.2966, 0, 0.9999], ["Si", "1b", 0, 0.5, 0], ["Te", "2m", 0.088, 0, 0.2816], ["Te", "2n", 0.4245, 0.5, 0.7569]], "relaxed_in": "r²SCAN+rVV10", "starting_structure": "a calculated one from the Alexandria database"}}, "ground_state": {"method": "r²SCAN+rVV10", "program": "dft", "energy_above_hull_meV_per_atom": 48, "magnetic_order": "none"}, "notes_on_the_results": {"notes": ["The layer's bands overlap only slightly, and the method makes gaps too narrow, so the real layer may have one.", "The remaining notes are on the crystal's structure and ground state.", "The crystal's relaxation began in space group P-1 with 7 atoms in the primitive cell, and ended within 0.03 Å of the higher symmetry of space group P2/m.", "The crystal lies 48 meV per atom above another structure of this formula, one from the Materials Project in space group P2_1/c."]}, "run_times": {"this_property": ["r²SCAN+rVV10 single point, 8 runs (7 atoms): from 10 s (128 k-points, cell with vacuum) to 45 s (1,152 k-points) on 16 vCPUs (Intel Xeon), summing to 3.6 min.", "r²SCAN+rVV10 single point (7 atoms, 128 k-points, cell with vacuum): 16 s on 4 vCPUs (Intel Xeon).", "r²SCAN+rVV10 relaxation in a fixed cell, 4 runs (7 atoms, 128 k-points, cell with vacuum): from 14 s (5 steps) to 27 s (4 steps) on 16 vCPUs (Intel Xeon), summing to 81 s.", "r²SCAN+rVV10 single point with band energies, 2 runs (7 atoms, 128 k-points, cell with vacuum): 6 s (bands at 37 k-points) and 48 s (bands at 120 k-points) on 16 vCPUs.", "r²SCAN+rVV10 single point with band energies (7 atoms, 128 k-points, bands at 6 k-points, cell with vacuum): 20 s on 4 vCPUs (Intel Xeon).", "Together these used 95 vCPU-minutes."]}}